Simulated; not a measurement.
{"formula": "Hf4CoCu3", "space_group": "Pmm2", "property": "magnetic ground state among collinear orders", "method": {"name": "r²SCAN", "program": "dft", "known_error": "On metals of V to Ni other than oxides and halides in our tests, it told rightly whether a magnet has a net moment or is an antiferromagnet in 82 of 96, made strong magnets' net moments 14% too large on average, and gave moments to 13 of 22 that have no magnetic order. Its competing phases and elements may have used any of our builds. Put on one zero, their energies agreed within 0.13 meV per atom in nine of ten, but about one magnetic run in fifty ended in another state."}, "notes": ["The moments are spins alone, and a site's is that within a sphere whose radius is about 0.4 of its atom's shortest bond.", "A label such as Hf1 counts that element's sites, in the structure's order.", "The values with spin–orbit coupling rest on a further run, with no atom moved and the spins started along c. All the others leave it out.", "r²SCAN puts the magnetic metals Cr, Fe and Co too low in energy beside many of their compounds, so one that has been made can seem unstable, most of all where that element is among its competing phases.", "Plain r²SCAN's moments in the antiferromagnetic metals that we tested were about right where the measured ones are large, but 1 to 2 μB too high where those are about 2 μB or less. Plain r²SCAN also gives moments, small or large, to many metals that have no magnetic order."], "caution": "Some of these results are doubtful; see the notes after them.", "values": {"magnetic_order": "antiferromagnetic", "kind_of_order_is_decided_in_this_method": true, "net_moment_μB_per_formula_unit": 0.0, "site_moments_μB": {"Hf1": [0.05, -0.05], "Hf2": [0.15, -0.15], "Hf3": [0.13, -0.13], "Hf4": [0.12, -0.12], "Co": [0.88, -0.88], "Cu1": [0.06, -0.06], "Cu2": [0.05, -0.05], "Cu3": [0.04, -0.04]}, "with_spin_orbit": {"sizes_of_spin_moments_μB": {"Hf": 0.11, "Co": 0.87}}, "without_it_on_the_same_k_points": {"sizes_of_spin_moments_μB": {"Hf": {"from": 0.04, "to": 0.15}, "Co": 0.88}}, "list_of_orders": [{"order": "the ground state's order (spins opposed in none of the Co–Co pairs at 3.22 Å, none at 4.15 Å and all at 9.96 Å)", "energy_meV_per_magnetic_atom": -6.2}, {"order": "parallel spins", "energy_meV_per_magnetic_atom": 0}, {"order": "spins opposed in none of the Co–Co pairs at 3.22 Å, all at 4.15 Å and none at 9.96 Å", "energy_meV_per_magnetic_atom": 5.8}, {"order": "spins opposed in none of the Co–Co pairs at 3.22 Å, all at 4.15 Å and all at 9.96 Å", "energy_meV_per_magnetic_atom": 6.7}, {"order": "spins opposed in all of the Co–Co pairs at 3.22 Å, none at 4.15 Å and all at 9.96 Å (0.5 μB on Co)", "energy_meV_per_magnetic_atom": 45}]}, "structure": {"cell": {"a": 3.218, "b": 4.151, "c": 9.966}, "sites": [["Hf", "1a", 0, 0, 0], ["Hf", "1b", 0, 0.5, 0.3032], ["Hf", "1c", 0.5, 0, 0.5197], ["Hf", "1d", 0.5, 0.5, 0.7981], ["Co", "1a", 0, 0, 0.7385], ["Cu", "1b", 0, 0.5, 0.5772], ["Cu", "1c", 0.5, 0, 0.2318], ["Cu", "1d", 0.5, 0.5, 0.0794]], "relaxed_in": "r²SCAN", "starting_structure": "a calculated one from the Alexandria database"}, "ground_state": {"method": "r²SCAN", "program": "dft", "energy_above_hull_meV_per_atom": 61}, "notes_on_the_results": {"notes": ["By their coarse meshes of k-points, the list's energies can be several meV off.", "Spins are parallel out to 9.65 Å, and opposed in all of the Co–Co pairs at 9.97 Å and in all at 10.47 Å. The spins form alternating (001) layers, 10.0 Å apart.", "This is the lowest state found from 12 collinear starts. The list's distances and energies, per Co, are from rougher runs with fewer k-points, on the structure relaxed from parallel spins. With the two compared states relaxed and with the full k-points, this state lies 8.5 meV per Co below parallel spins. The list leaves out further states, from +31 up."]}}